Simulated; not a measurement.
{"formula": "SiNF", "space_group": "Pmn2_1", "property": "Seebeck coefficient against doping and temperature", "of": {"carriers": "electrons"}, "method": {"name": "Boltzmann equation at a constant relaxation time, on HSE06's bands with spin–orbit coupling, as our own script fitted them to its levels and r²SCAN's", "program": "The DFT code and BoltzTraP2 26.3.1", "known_error": "In our only tests with gaps over 1 eV in r²SCAN, on three oxides and TiCoSb, whose gaps reach 2.2 eV, it fell short of all 14 measured coefficients, typically by a third."}, "notes": ["BoltzTraP2 interpolated the bands from 513 k-points that symmetry leaves distinct, and misses further points near the edges by about 1 meV.", "Each mass is that of one parabolic band with as many electrons and the same conductivity or Seebeck coefficient.", "While one sign of carrier conducts, the coefficient depends on how the relaxation time changes with energy, and not on its length. The second set of values has scattering in proportion to the density of states, which in doped crystals missed measurements by more, nearly always falling short, and sometimes had the wrong sign.", "The highest power factor is sought among the dopings of 10¹⁷ to 10²¹ per cm³ that give the coefficient the carriers' own sign, and leave the Fermi level within 0.5 eV of the gap.", "Doping only moves the Fermi level in the static crystal's bands, which is crude at 10²¹ per cm³. Phonon drag and polarons are left out, and whether the crystal can be so doped or so heated isn't calculated.", "The remaining notes are on the crystal's structure and ground state.", "The gap in r²SCAN+rVV10 is typically 20 to 30% too narrow, by our tests."], "caution": "Some of these results are doubtful; see the notes after them.", "values": {"net_doping_per_cm3": [1e+18, 1e+19, 1e+20, 1e+21], "seebeck_coefficient_microvolt_per_K": {"300 K": [-577, -379, -183, -41], "600 K": [-648, -450, -254, -68], "900 K": [-685, -487, -289, -92]}, "seebeck_coefficient_with_scattering_by_density_of_states_microvolt_per_K": {"300 K": [-564, -366, -175, -45], "600 K": [-642, -444, -249, -63], "900 K": [-679, -480, -282, -75]}, "seebeck_coefficient_by_axis_microvolt_per_K": {"a": {"300 K": [-577, -379, -183, -38], "600 K": [-647, -448, -252, -65], "900 K": [-682, -484, -286, -88]}, "b": {"300 K": [-581, -385, -214, -75], "600 K": [-770, -573, -379, -125], "900 K": [-804, -605, -404, -165]}, "c": {"300 K": [-579, -381, -184, -51], "600 K": [-652, -454, -258, -77], "900 K": [-693, -495, -297, -101]}}, "conductivity_over_relaxation_time_1e18_per_ohm_m_s": {"300 K": [0.05, 0.5, 5.0, 58], "600 K": [0.05, 0.5, 5.0, 56], "900 K": [0.051, 0.51, 5.2, 54]}, "conductivity_over_relaxation_time_by_axis_1e18_per_ohm_m_s": {"a": {"300 K": [0.13, 1.3, 12, 140], "600 K": [0.13, 1.3, 13, 140], "900 K": [0.13, 1.3, 13, 130]}, "b": {"300 K": [0.0005, 0.0049, 0.045, 3.1], "600 K": [0.00089, 0.009, 0.099, 3.3], "900 K": [0.0016, 0.016, 0.18, 3.7]}, "c": {"300 K": [0.024, 0.24, 2.4, 30], "600 K": [0.024, 0.24, 2.4, 30], "900 K": [0.026, 0.26, 2.6, 29]}}, "fermi_level_above_the_conduction_band_bottom_eV": {"300 K": [-0.12, -0.06, 0.02, 0.22], "600 K": [-0.28, -0.15, -0.03, 0.22], "900 K": [-0.45, -0.27, -0.08, 0.21]}, "conductivity_mass_in_electron_masses": {"300 K": [0.56, 0.56, 0.57, 0.49], "600 K": [0.56, 0.56, 0.56, 0.5], "900 K": [0.55, 0.55, 0.55, 0.52]}, "seebeck_mass_in_electron_masses": {"300 K": [1.9, 1.9, 1.8, 1.4], "600 K": [1.7, 1.7, 1.6, 1.2], "900 K": [1.5, 1.5, 1.4, 1.1]}, "highest_power_factor_over_relaxation_time_1e10_W_per_m_K2_s": {"300 K": 17, "600 K": 41, "900 K": 61}, "doping_at_that_power_factor_per_cm3": {"300 K": 1e+20, "600 K": 4e+20, "900 K": 4e+20}, "seebeck_coefficient_at_that_power_factor_microvolt_per_K": {"300 K": -162, "600 K": -148, "900 K": -165}, "gap_of_these_bands_eV": 6.86}, "structure": {"cell": {"a": 2.892, "b": 4.823, "c": 4.829}, "sites": [["Si", "2a", 0, 0.1114, 0], ["N", "2a", 0, 0.984, 0.3332], ["F", "2a", 0, 0.4399, 0.0243]], "relaxed_in": "r²SCAN+rVV10", "starting_structure": "a calculated one from the Alexandria database"}, "ground_state": {"method": "r²SCAN+rVV10", "program": "dft", "energy_above_hull_meV_per_atom": 13, "magnetic_order": "none"}, "notes_on_the_results": {"notes": ["The bands are r²SCAN's, corrected by a fit to HSE06's own levels at 96 k-points. Near the edges the fit misses a point that is left out of it by about 10 meV, on average.", "The bands have a gap of 6.86 eV, against a gap of 5.95 eV in r²SCAN with spin–orbit coupling.", "Within 0.3 eV of their bottom, the conduction bands have minima at the zone-boundary point k = (0, 0.5, 0) (one valley). Here k is in the reciprocal axes of the conventional cell. Valleys with a barrier of under 15 meV between them count as one.", "The values without an axis are for grains of all orientations side by side. It can conduct under 5% as well along b as it does at best, so the coefficient there is of little use.", "The remaining notes are on the crystal's structure and ground state.", "The crystal lies 13 meV per atom above another structure of this formula, one from our own calculations in space group Pca2_1."]}, "run_times": {"this_property": ["r²SCAN single point, 2 runs (6 atoms): 4 s (128 k-points) and 9 s (576 k-points) on 4 vCPUs (Intel Xeon).", "r²SCAN single point with band energies, 2 runs (6 atoms, 128 k-points): 5 s (bands at 4 k-points) and 11 s (bands at 141 k-points) on 4 vCPUs (Intel Xeon).", "r²SCAN+SOC single point with band energies, 3 runs (6 atoms, 128 k-points): from 8 s (bands at 116 k-points) to 18 s (bands at 249 k-points) on 16 vCPUs (Intel Xeon), summing to 38 s.", "r²SCAN+SOC single point with band energies, 3 runs (6 atoms, 128 k-points): from 11 s (bands at 4 k-points) to 19 s (bands at 28 k-points) on 4 vCPUs (Intel Xeon), summing to 43 s.", "Gaussian-process model of a hybrid's correction to the bands, 4 runs: 2 s each on 4 vCPUs (AMD EPYC), summing to 8 s.", "HSE06+SOC single point with band energies, 3 runs (6 atoms, 108 k-points, light settings): from 37 s (bands at 28 k-points) to 56 s (bands at 20 k-points) on 16 vCPUs (Intel Xeon), summing to 2.5 min.", "BoltzTraP2, band interpolation and Boltzmann transport (6 atoms, 8 bands, 513 irreducible k-points): 45 s on 4 vCPUs (AMD EPYC).", "BoltzTraP2, band interpolation and search for valleys (6 atoms, 8 bands, 513 irreducible k-points): 39 s on 4 vCPUs (AMD EPYC).", "Together these used 61 vCPU-minutes."]}}